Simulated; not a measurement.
{"formula": "Rb5LiSb2", "space_group": "P6_3/mmc", "property": "effective masses", "method": {"name": "r²SCAN+rVV10 without spin–orbit coupling or phonons, as the bare bands' conductivity masses, averaged over each edge's carriers at 300 K", "program": "The DFT code and BoltzTraP2 26.3.1", "known_error": "We have no test on bands as narrow as its holes', whose masses depend strongly on the functional, and whose real carriers often hop as small polarons, while in our tests the electrons' masses of 12 semiconductors were 8% off HSE06's."}, "notes": ["A carrier's mass is the harmonic mean over directions.", "The distance to the next band is the least at one k-point, among the states within 0.1 eV of the edge.", "Spin–orbit coupling on its heavy atoms can change the masses markedly.", "The remaining notes are on the crystal's structure and ground state.", "Without spin–orbit coupling, a narrow gap in r²SCAN+rVV10 of a compound of Sb, Te, Hg or Tl can be too wide as well as too narrow."], "structure": {"cell": {"a": 6.289, "c": 20.886}, "sites": [["Rb", "2c", "1/3", "2/3", 0.25], ["Rb", "4e", 0, 0, 0.1357], ["Rb", "4f", "1/3", "2/3", 0.052], ["Li", "2d", "1/3", "2/3", 0.75], ["Sb", "4f", "1/3", "2/3", 0.6248]], "relaxed_in": "r²SCAN+rVV10", "starting_structure": "a calculated one from the Alexandria database"}, "values": {"electron_mass_mₑ": 0.2, "electron_masses_by_direction_mₑ": {"in the ab plane": 0.21, "along c": 0.19}, "electron_density_of_states_mass_mₑ": 0.19, "effective_density_of_conduction_states_at_300_K_per_cm3": 2.1e+18, "conduction_bottom_at": "Γ", "distance_to_the_next_conduction_band_eV": 0.68, "hole_mass_mₑ": 3.1, "hole_masses_by_direction_mₑ": {"in the ab plane": 2.6, "along c": 5.5}, "hole_density_of_states_mass_mₑ": 5.9, "effective_density_of_valence_states_at_300_K_per_cm3": 3.6e+20, "valence_top_at": "M", "distance_to_the_next_valence_band_eV": 0.0}, "ground_state": {"method": "r²SCAN+rVV10", "program": "dft", "energy_above_hull_meV_per_atom": 18, "magnetic_order": "none"}, "run_times": {"this_property": ["r²SCAN+rVV10 single point with band energies, 6 runs (16 atoms, 50 k-points): from 13 s (bands at 16 k-points) to 54 s (bands at 320 k-points) on 16 vCPUs (Intel Xeon), summing to 3.7 min.", "BoltzTraP2, band interpolation and Boltzmann transport (16 atoms, 11 bands, 233 irreducible k-points): 7 s on 4 vCPUs (AMD EPYC).", "Together these used 59 vCPU-minutes."]}}